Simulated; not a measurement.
{"formula": "YNb2O5N", "space_group": "P1", "property": "spin–orbit splittings at the band edges", "method": {"name": "r²SCAN with spin–orbit coupling", "program": "dft", "known_error": "In our tests on 11 semiconductors with no atom heavier than tellurium, r²SCAN's split-off energies were typically 5% under the measured ones (in Carrier and Wei, arXiv:cond-mat/0403409), while its gaps are usually too narrow, and its spin splittings have had only one test against measurement (Sakano et al., arXiv:1205.3005)."}, "notes": ["The bands, and so the gap, were made self-consistent with spin–orbit coupling, with no atom moved.", "Coordinates of k are in the reciprocal axes of the conventional cell.", "The remaining notes are on the crystal's structure and ground state.", "The gap in r²SCAN is typically 20 to 30% too narrow, by our tests."], "values": {"r²SCAN_gap_without_the_coupling_eV": 2.81, "r²SCAN_gap_with_the_coupling_eV": 2.8, "valence_top_at": "near k = (0.08, 0, 0)", "conduction_bottom_at": "zone-boundary point k = (0, 0, 0.5)", "valence_spin_splitting_meV": 0, "valence_spin_splitting_coefficient_α_eV_Å": "under 0.05", "conduction_spin_splitting_meV": 0, "conduction_spin_splitting_coefficient_α_eV_Å": "under 0.05"}, "structure": {"cell": {"a": 5.247, "b": 5.651, "c": 14.889, "alpha": 90.03, "beta": 89.9, "gamma": 89.58}, "sites": [["Y", "1a", 0, 0, 0], ["Y", "1a", -0.0007, 0.5036, 0.4956], ["Y", "1a", 0.4774, 0.9722, 0.4978], ["Y", "1a", 0.4821, 0.4719, 0.9998], ["Nb", "1a", 0.0491, 0.5434, 0.8291], ["Nb", "1a", 0.0604, 0.0406, 0.659], ["Nb", "1a", 0.4412, 0.4334, 0.3247], ["Nb", "1a", 0.441, 0.9338, 0.1699], ["Nb", "1a", 0.5343, 0.4213, 0.6566], ["Nb", "1a", 0.5589, 0.9217, 0.833], ["Nb", "1a", 0.9214, 0.5497, 0.1638], ["Nb", "1a", 0.9215, 0.05, 0.3307], ["O", "1a", 0.1087, 0.877, 0.2386], ["O", "1a", 0.1105, 0.3779, 0.2537], ["O", "1a", 0.158, 0.3235, 0.9126], ["O", "1a", 0.1982, 0.6798, 0.088], ["O", "1a", 0.2781, 0.7952, 0.9072], ["O", "1a", 0.2007, 0.1793, 0.4034], ["O", "1a", 0.3233, 0.1504, 0.0821], ["O", "1a", 0.3219, 0.6518, 0.4095], ["O", "1a", 0.3756, 0.5962, 0.7597], ["O", "1a", 0.3815, 0.0921, 0.7443], ["O", "1a", 0.659, 0.1435, 0.9148], ["O", "1a", 0.6606, 0.6444, 0.58], ["O", "1a", 0.7572, 0.1674, 0.5937], ["O", "1a", 0.7743, 0.666, 0.9084], ["O", "1a", 0.7096, 0.3067, 0.4061], ["O", "1a", 0.7096, 0.8064, 0.0871], ["O", "1a", 0.8183, 0.8294, 0.4117], ["O", "1a", 0.8212, 0.328, 0.0813], ["O", "1a", 0.864, 0.3727, 0.7457], ["O", "1a", 0.8806, 0.8649, 0.764], ["N", "1a", 0.1589, 0.8125, 0.5852], ["N", "1a", 0.264, 0.2926, 0.5917], ["N", "1a", 0.6078, 0.6205, 0.2368], ["N", "1a", 0.6102, 0.121, 0.255]], "relaxed_in": "r²SCAN", "starting_structure": "a calculated one from the Materials Project"}, "ground_state": {"method": "r²SCAN", "program": "dft", "energy_above_hull_meV_per_atom": 59, "magnetic_order": "none"}, "notes_on_the_results": {"notes": ["Without the coupling, neither edge is a threefold level that lies clear of the other bands, so no split-off energy is given.", "Spins at the valence edge: the band's two branches lie within 1 meV of each other. Near Γ they have no splitting that is linear in k, or one with a coefficient under 0.05 eV Å. The fit gives about 0.009, which is too small to be resolved here.", "Spins at the conduction edge: the band's two branches lie within 1 meV of each other. Near the zone-boundary point k = (0, 0, 0.5) they have no splitting that is linear in k, or one with a coefficient under 0.05 eV Å. The fit gives about 0.025, which is too small to be resolved here."]}, "run_times": {"this_property": ["r²SCAN+SOC single point with band energies (36 atoms, 24 k-points, with a search for the band edges over many further k-points): 2.9 min on 16 vCPUs (AMD EPYC)."]}}